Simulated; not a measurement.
{"formula": "IrAl2", "space_group": "Pnma", "property": "Mössbauer parameters", "of": {"nucleus": "193Ir"}, "method": {"name": "r²SCAN", "program": "our DFT code", "known_error": "These runs use's own PAW data, which differ from the ground state's."}, "notes": ["Spin–orbit coupling is left out, which can move the gradients at and beside Ir. In our tests it moved some heavy elements' by next to nothing, and Bi's in Bi₂Se₃ by over half."], "values": {"sites": {"Ir": {"isomer_shift_mm_per_s": 0.39, "quadrupole_splitting_mm_per_s": -3.84, "Vzz_1e21_V_per_m2": -24.8, "asymmetry": 0.1, "Vzz_axis": "along c (towards a neighbouring Al)"}}}, "structure": {"cell": {"a": 5.657, "b": 3.881, "c": 8.061}, "sites": [["Ir", "4c", 0.2487, 0.25, 0.1632], ["Al", "4c", 0.3477, 0.25, 0.4699], ["Al", "4c", 0.4398, 0.25, 0.8499]], "relaxed_in": "r²SCAN", "starting_structure": "a calculated one from the Open Quantum Materials Database"}, "ground_state": {"method": "r²SCAN", "program": "our DFT code", "energy_above_hull_meV_per_atom": 38, "magnetic_order": "none"}, "repeats": [{"of": "a Mössbauer calculation", "report": ["Mössbauer parameters of ¹⁹³Ir, by VASP in r²SCAN, for the crystal at rest and without moments. Every atom is held where it was in our DFT code's calculation of the quadrupole splitting.", "Ir: quadrupole splitting −4.20 mm/s, from Vzz = −27.1 along c (towards a neighbouring Al) and η = 0.16.", "Vzz is in 10²¹ V/m², and the splitting is for Q = +751 mb.", "Spin–orbit coupling is left out, which can move the gradients at and beside Ir.", "By ABINIT in r²SCAN, with every atom held where it was in our DFT code's calculation, the isomer shift of ¹⁹³Ir is +0.39 mm/s at Ir. ABINIT freezes the core electrons, so it has a straight-line calibration of its own, which misses 7 measured sites by 0.18 mm/s on average.", "ABINIT's shift is for our DFT code's structure, and comes from a line of its own, fitted to nearly the same measured crystals. The number of sites follows from the structure, which the repeat holds, so it isn't checked.", "In our repeats of about 150 crystals, VASP's gradients of over 10²¹ V/m² at Os to Hg differed in size from those of our DFT code by a median 19%, and were the larger four times in five."]}], "notes_on_the_results": {"notes": ["The parameters are for atoms at rest. Velocities are for the γ ray of 73 keV. The splitting has the sign of eQVzz, for the ground level's tabulated quadrupole moment Q of +751 mb (Stone, IAEA, INDC(NDS)-0833, 2021).", "By Löwdin's projections in our DFT code, Ir's d orbitals hold 8.21 electrons, and dxy + dx²−y² − (dxz + dyz)/2 − dz² is +0.01, with z along the axis of Vzz. These counts move charge from anions to cations, so they compare only between sites with like neighbours, and to about 0.03 electron. A positive imbalance makes Vzz more positive, but uneven p orbitals, which aren't counted, often outweigh it.", "The isomer shift is against Ir metal, from the density at the nucleus by a straight line that is fitted to the measured shifts of 7 sites. So few sites make the known error itself unsure, and five of them are complex ions, which we calculated in salts of our own choice.", "The remaining notes are on the crystal's structure and ground state.", "The crystal lies 38 meV per atom above another structure of this formula, one built by analogy with a form of IrGa₂, in space group Cmcm."]}, "run_times": {"this_property": ["Our DFT code, r²SCAN single point with electric field gradients (12 atoms, 1,056 k-points): 43 s on 4 vCPUs (Intel Xeon).", "Our DFT code, r²SCAN single point with electric field gradients on a coarser k-mesh as a check (12 atoms, 490 k-points): 28 s on 4 vCPUs (Intel Xeon).", "Our DFT code, r²SCAN single point (12 atoms, 490 k-points): 20 s on 4 vCPUs (AMD EPYC).", "Together these used 6.1 vCPU-minutes."]}}